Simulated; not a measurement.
{"formula": "NaNdGa4Se8", "space_group": "Fddd", "property": "electric field gradients and quadrupole couplings", "method": {"name": "r²SCAN+rVV10", "program": "our DFT code", "known_error": "In our tests on 74 crystals, 83 quadrupole couplings of various elements lay typically 10% from the measured ones, and within 25% four times in five, though small ones can be far off."}, "notes": ["The gradients are for atoms at rest. Vzz is the tensor's principal value of largest size. A coupling is the size of eQVzz/h, for the isotope's tabulated quadrupole moment Q (Stone, IAEA, INDC(NDS)-0833, 2021). A site's number counts its element's sites in the structure's order.", "Any hyperfine field from the 4f moments of Nd is left out.", "The remaining notes are on the crystal's structure and ground state.", "Nd is calculated as trivalent, with its 4f electrons held in the core, so their moment and levels are left out. Its PAW file is pslibrary's, regenerated with an added f projector that was set by agreement with VASP.", "The gap in r²SCAN+rVV10 is typically 20 to 30% too narrow, by our tests."], "caution": "Some of these results are doubtful; see the notes after them.", "values": {"sites": {"Na": {"Vzz_1e21_V_per_m2": -0.26, "asymmetry": 0.81, "isotope": "23Na", "quadrupole_coupling_size_MHz": 0.655, "highest_NQR_line_MHz": 0.361}, "Nd1": {"Vzz_1e21_V_per_m2": null}, "Nd2": {"Vzz_1e21_V_per_m2": null}, "Ga1": {"Vzz_1e21_V_per_m2": -3.17, "asymmetry": 0.25, "Vzz_axis": "at 19° to its shortest bond (to Se)", "isotope": "69Ga", "quadrupole_coupling_size_MHz": 13.1, "highest_NQR_line_MHz": 6.61}, "Ga2": {"Vzz_1e21_V_per_m2": -2.89, "asymmetry": 0.47, "Vzz_axis": "at 23° to its shortest bond (to Se)", "isotope": "69Ga", "quadrupole_coupling_size_MHz": 11.9, "highest_NQR_line_MHz": 6.19}, "Se1": {"Vzz_1e21_V_per_m2": -18.8, "asymmetry": 0.82}, "Se2": {"Vzz_1e21_V_per_m2": -19.2, "asymmetry": 0.55}, "Se3": {"Vzz_1e21_V_per_m2": -19.5, "asymmetry": 0.6}, "Se4": {"Vzz_1e21_V_per_m2": -19.8, "asymmetry": 0.96}}}, "structure": {"origin_choice": 2, "cell": {"a": 12.702, "b": 21.033, "c": 21.042}, "sites": [["Na", "16f", 0.125, 0.3717, 0.125], ["Nd", "8a", 0.125, 0.125, 0.125], ["Nd", "8b", 0.125, 0.125, 0.625], ["Ga", "32h", 0.0844, 0.2506, 0.305], ["Ga", "32h", 0.1241, 0.2525, 0.7601], ["Se", "32h", 0.0024, 0.0024, 0.1577], ["Se", "32h", 0.0026, 0.0875, 0.0017], ["Se", "32h", 0.005, 0.0871, 0.5018], ["Se", "32h", 0.0154, 0.2512, 0.5843]], "relaxed_in": "r²SCAN+rVV10", "starting_structure": "a measured one from the Crystallography Open Database"}, "ground_state": {"method": "r²SCAN+rVV10", "program": "our DFT code", "energy_above_hull_meV_per_atom": 1, "magnetic_order_without_4f_moments": "none"}, "notes_on_the_results": {"notes": ["In 10²¹ V/m², Vzz comes out as +7.79 (asymmetry 0.02) at Nd1 and +7.6 (asymmetry 0.05) at Nd2. That isn't given as a value, since the 4f electrons are frozen as a round shell, which leaves out their own gradient.", "By Löwdin's projections, Ga1's p orbital along the axis of Vzz holds 0.58 electrons, and the two across it 0.57 each on average; Ga2's p orbital along the axis of Vzz holds 0.59 electrons, and the two across it 0.58 each on average. These counts move charge from anions to cations, so they compare only between sites with like neighbours, and to about 0.03 electron. In our tests an imbalance of under 0.2 electron followed the gradient poorly.", "Where the asymmetry is near 1, Vzz's sign and axis say little."]}, "run_times": {"this_property": ["Our DFT code, r²SCAN+rVV10 single point with electric field gradients (56 atoms, 3×3×3 k-mesh): 63 s on 16 vCPUs (Intel Xeon).", "Our DFT code, r²SCAN+rVV10 single point (56 atoms, 3×3×3 k-mesh): 2.5 min on 16 vCPUs (Intel Xeon).", "Together these used 57 vCPU-minutes."]}}